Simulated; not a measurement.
{"formula": "PdCrO2", "space_group": "R-3m", "property": "relaxed structure and ground state", "method": {"name": "PBE", "program": "dft", "in_general": "The crystal is relaxed with density functional theory in a plane-wave PAW code, using PBE, a GGA functional, with spin. DFT starts from a learned potential's guess (PET-MAD or PET-OMat) where that lies near the starting structure, and from the starting structure too where the guess goes far. A few collinear magnetic orders are tried wherever a moment survives, and the relaxation keeps the starting symmetry unless such an order lowers it. All this is at 0 K, for perfectly ordered crystals, without zero-point energy, spin–orbit coupling, a Hubbard U or long-range dispersion forces.", "caveats": ["The ground state's runs didn't search the filling of the open d or f shell, so a state of lower energy, perhaps with a gap, may have been missed."]}, "caution": "Some of these results are doubtful; see the notes after them.", "structure": {"cell": {"a": 2.928, "c": 18.332}, "sites": [["Pd", "3a", 0, 0, 0], ["Cr", "3b", 0, 0, 0.5], ["O", "6c", 0, 0, 0.1106]], "relaxed_in": "PBE", "starting_structure": "a calculated one from the Materials Project", "before_relaxation": {"space_group": "R-3m", "cell": {"a": 2.944, "c": 18.058}, "sites": [["Pd", "3a", 0, 0, 0], ["Cr", "3b", 0, 0, 0.5], ["O", "6c", 0, 0, 0.1113]]}}, "values": {"volume_Å3_per_atom": 11.34, "density_g_per_cm3": 6.97, "formation_energy_eV_per_atom": -1.368, "band_gap_eV": 0.0, "magnetic_order": "antiferromagnetic", "net_spin_moment_μB_per_formula_unit": 0.0, "largest_atomic_spin_moment_μB": 2.22}, "notes_on_the_results": {"notes": ["Relaxed PdCrO₂: space group R-3m, 4 atoms in the primitive cell, 11.34 Å³ per atom, 6.97 g/cm³", "Neighbours: Pd has 2 O at 2.03 Å (180° apart) and 6 Pd at 2.93 Å. Cr has 6 O at 1.98 Å [CrO₆ octahedron, angles 85 to 95°]. O has 3 Cr at 1.98 Å and 1 Pd at 2.03 Å. The shortest Cr–Cr distance is 2.93 Å and Pd–Cr 3.49 Å.", "Formation energy: −1.368 eV per atom, from fcc Pd (space group Fm-3m), antiferromagnetic bcc Cr (space group Im-3m) and O₂ molecules.", "Magnetism: antiferromagnetic, with no net moment. Spins are opposed in 2/3 of the Cr–Cr pairs at 2.93 Å. The spins form (110) layers 1.5 Å apart, two up and two down. The moments within atomic spheres, whose radii are about 0.4 of each atom's shortest bond and so grow with it, are Cr ±2.22 μB.", "This is the lowest state found from 11 collinear starts. On the structure relaxed from parallel spins, rougher runs with fewer k-points give the states these energies in meV per Cr, by the share of Cr–Cr pairs that are opposed: this order (2/3 at 2.97 Å, 1/3 at 5.15 Å and 1/3 at 6.28 Å), −48; 2/3 at 2.97 Å, 1/3 at 5.15 Å and 2/3 at 6.28 Å, −47; 2/3 at 2.97 Å, 2/3 at 5.15 Å and 1/3 at 6.28 Å, −34; 2/3 at 2.97 Å, 2/3 at 5.15 Å and 2/3 at 6.28 Å, −28; parallel, 0. With each relaxed and with the full k-points, this state lies 66 meV per Cr below parallel spins. The list leaves out further states, from −26 up.", "By our own fit to the orders' energies, the Cr–Cr pairs at 2.97 Å favour opposed spins, yet this order has 1/3 of them parallel. So a non-collinear order, which this search leaves out, is likely to be lower on the undistorted crystal, although this order's distortion can make up for that.", "This order strains the crystal by up to 0.6% and shifts atoms by up to 0.04 Å, which is averaged out in the structure above.", "Band gap (PBE): none, so it is a metal. Its electrons could fill whole bands, but these overlap the next by at least 0.73 eV. The density of states at the Fermi level, averaged over about 0.1 eV, is 0.16 per eV per atom."]}, "run_times": {"this_calculation": ["PBE single point, 14 runs: from 3 s (4 atoms, 256 k-points, spin-polarised) to 13 s (16 atoms, 128 k-points, spin-polarised, light settings) on 4 vCPUs (AMD EPYC), summing to 81 s.", "PBE single point, 4 runs (spin-polarised): from 13 s (16 atoms, 400 k-points, light settings) to 56 s (16 atoms, 1,568 k-points) on 16 vCPUs, summing to 2.1 min.", "PBE relaxation (4 atoms, 1,024 k-points, spin-polarised, 6 steps): 8 s on 4 vCPUs (AMD EPYC).", "PBE relaxation, 4 runs (spin-polarised): from 9 s (4 atoms, 5,324 k-points, 5 steps) to 21 s (16 atoms, 216 k-points, 6 steps) on 16 vCPUs (AMD EPYC), summing to 55 s.", "PBE single point with band energies, 3 runs (16 atoms, 1,568 k-points, spin-polarised): from 31 s (bands at 76 k-points) to 62 s (bands at 344 k-points) on 16 vCPUs (AMD EPYC), summing to 2.3 min.", "Together these used 90 vCPU-minutes."]}}